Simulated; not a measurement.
{"formula": "C20H14O2", "space_group": "P-1", "property": "relaxed structure and formation energy", "method": {"name": "r²SCAN+rVV10", "program": "dft", "known_error": "On molecular and organic crystals with hydrogen in our tests, none with a Hubbard U, it put 14 formation energies 0.1 eV per atom below their measured enthalpies, and made volumes 5% too small, on average. Its competing phases and elements may have used any of our builds. Put on one zero, their energies agreed within 0.13 meV per atom in nine of ten, but about one magnetic run in fifty ended in another state."}, "notes": ["The hull is built from a list of measured and predicted phases of these elements, in the same method. Most of those were relaxed by a learned potential and then loosely by DFT, which in a few left the potential's cell as it was.", "The formation energy leaves out zero-point energy, which matters with so much hydrogen.", "The cohesive energy is relative to free atoms, and not to free molecules.", "An organic compound can lie far above the hull and still keep, since its bonds change only over high barriers.", "The groups are judged by their atoms' distances, and leave out bonds to metals.", "A label such as C1 counts that element's sites, in the structure's order.", "The formation energy is relative to graphite, H₂ molecules and O₂ molecules.", "Our list of phases has no other structure of this formula, so none was compared.", "In a crystal of molecules, the gap in r²SCAN+rVV10 was typically 35 to 45% narrower than by G₀W₀ in our tests."], "structure": {"cell": {"a": 6.359, "b": 7.184, "c": 8.686, "alpha": 68.93, "beta": 82.37, "gamma": 63.92}, "sites": [["C", "2i", 0.0099, 0.1834, 0.1372], ["C", "2i", 0.0321, 0.2068, 0.2852], ["C", "2i", 0.1636, 0.213, 0.0104], ["C", "2i", 0.2087, 0.262, 0.3074], ["C", "2i", 0.2454, 0.2656, 0.4713], ["C", "2i", 0.3407, 0.2658, 0.0328], ["C", "2i", 0.3538, 0.589, 0.3617], ["C", "2i", 0.363, 0.2909, 0.1799], ["C", "2i", 0.3753, 0.3898, 0.4825], ["C", "2i", 0.4787, 0.6972, 0.3788], ["H", "2i", 0.0836, 0.8211, 0.6144], ["H", "2i", 0.1258, 0.862, 0.878], ["H", "2i", 0.1479, 0.1945, 0.8943], ["H", "2i", 0.2342, 0.6616, 0.2568], ["H", "2i", 0.4621, 0.2867, 0.9354], ["H", "2i", 0.463, 0.8519, 0.2863], ["H", "2i", 0.5051, 0.326, 0.1981], ["O", "2i", 0.1784, 0.1618, 0.5972]], "relaxed_in": "r²SCAN+rVV10", "before_relaxation": {"source": "a measured one from the Crystallography Open Database", "space_group": "P-1", "cell": {"a": 6.532, "b": 7.387, "c": 8.743, "alpha": 70.23, "beta": 83.25, "gamma": 66.32}, "sites": [["C", "2i", 0.0125, 0.1847, 0.1368], ["C", "2i", 0.0403, 0.2057, 0.2838], ["C", "2i", 0.1574, 0.214, 0.0117], ["C", "2i", 0.2145, 0.2591, 0.3054], ["C", "2i", 0.2534, 0.2647, 0.468], ["C", "2i", 0.3313, 0.2654, 0.0326], ["C", "2i", 0.3498, 0.5843, 0.3697], ["C", "2i", 0.3602, 0.2885, 0.1783], ["C", "2i", 0.3813, 0.3881, 0.4817], ["C", "2i", 0.469, 0.6944, 0.3885], ["H", "2i", 0.0596, 0.8165, 0.6287], ["H", "2i", 0.1075, 0.8521, 0.8773], ["H", "2i", 0.1368, 0.1998, 0.91], ["H", "2i", 0.2461, 0.6422, 0.28], ["H", "2i", 0.4327, 0.2851, 0.9457], ["H", "2i", 0.4492, 0.8286, 0.311], ["H", "2i", 0.4801, 0.3259, 0.1919], ["O", "2i", 0.1892, 0.164, 0.5914]]}}, "values": {"formation_energy_eV_per_atom": -0.07, "energy_above_hull_meV_per_atom": 198, "cohesive_energy_eV_per_atom": 5.42, "band_gap_eV": 2.68, "gap_is_direct": false, "least_direct_gap_eV": 2.7, "density_g_per_cm3": 1.43, "volume_Å3_per_atom": 9.23, "magnetic_order": "none", "covalent_groups_of_non_metals_per_formula_unit": {"C20H14O2": 1}, "dimensions_of_bonding": 0, "is_polar": false, "nearest_neighbours_Å": {"C–H": 1.08, "C–O": 1.23, "C–C": 1.38}, "neighbours": {"C1, C2, C3, C6, C7, C8 and C10": "1 H at 1.08 to 1.09 Å and 2 C at 1.38 to 1.40 Å (C–C–C 120°)", "C4 and C9": "3 C at 1.40 to 1.49 Å", "C5": "1 O at 1.23 Å and 2 C at 1.48 and 1.49 Å", "H1, H2, H3, H4, H5, H6 and H7": "1 C at 1.08 to 1.09 Å", "O": "1 C at 1.23 Å"}, "lowest_mixture_of_other_formulas": [{"formula": "C", "share_of_atoms": 0.486}, {"formula": "CH4", "space_group": "I-43m", "share_of_atoms": 0.347, "formation_energy_eV_per_atom": -0.258, "structure_is_from": "the Materials Project"}, {"formula": "H2O", "space_group": "R-3", "share_of_atoms": 0.167, "formation_energy_eV_per_atom": -1.067, "structure_is_from": "the Materials Project"}], "energy_above_that_mixture_meV_per_atom": 198}, "measured": ["Measured at 293 K: a = 6.532 Å, b = 7.387 Å, c = 8.743 Å, α = 70.23°, β = 83.25° and γ = 66.32° (Kolev et al., Acta Crystallographica C, 1992; COD 2000642). The relaxed volume is 8.6% smaller. In the measured cell, the relaxed fractional coordinates put every atom but H within 0.11 Å of its measured place, and every H within 0.26 Å. A measured place of H is often rough, above all where it was found with X-rays, which hardly see H and put it too near the atom that it is bonded to.", "Measured: volume 10.10 Å³/atom (293 K, diffraction)."], "notes_on_the_results": {"notes": ["DFT reaches this structure both by itself and after a learned potential has taken the relaxation's first steps. No distortion of lower symmetry was looked for, except any that an order of spins or orbitals brings, so the crystal may be unstable against one.", "Its volume ends 9% smaller than in the measured structure from which it began. The calculation leaves out thermal and zero-point expansion.", "The strongest bonds, judged by their lengths, form separate C₂₀H₁₄O₂ groups, and the shortest contact between those is H–H at 2.28 Å. Between atoms other than H it is C–O at 3.10 Å.", "No moments survive from a start with parallel spins.", "The band gap is indirect, from a point near k = (−0.36, 0.33, 0.29) to the zone-boundary point k = (0.5, 0.5, 0.5). At their nearest, the two edges' k-points lie 0.28 Å⁻¹ apart. The least direct gap lies at the zone-boundary point k = (0.5, 0.5, 0.5). Here k is in the reciprocal axes of the conventional cell."]}, "run_times": {"relaxation_and_ground_state": ["The learned potential PET-MAD, first guess at the structure, which DFT may not use (36 atoms): 19 s on 4 vCPUs (AMD EPYC).", "r²SCAN+rVV10 single point, 2 runs (36 atoms, 36 k-points, spin-polarised): 9 to 10 s each on 16 vCPUs (AMD EPYC).", "r²SCAN+rVV10 relaxation, 5 runs (36 atoms): from 8 s (32 k-points, 2 steps) to 21 s (36 k-points, 13 steps) on 16 vCPUs (AMD EPYC), summing to 63 s.", "r²SCAN+rVV10 single point with band energies, 2 runs (36 atoms, 32 k-points): 8 s (bands at 38 k-points) and 13 s (bands at 118 k-points) on 16 vCPUs (AMD EPYC).", "Together these used 29 vCPU-minutes."]}}